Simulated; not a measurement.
{"formula": "Na2ZnSi2O6", "space_group": "Fdd2", "property": "spin–orbit splittings at the band edges", "method": {"name": "r²SCAN with spin–orbit coupling", "program": "dft", "known_error": "In our tests on 11 semiconductors with no atom heavier than tellurium, r²SCAN's split-off energies were typically 5% under the measured ones (in Carrier and Wei, arXiv:cond-mat/0403409), while its gaps are usually too narrow, and its spin splittings have had only one test against measurement (Sakano et al., arXiv:1205.3005)."}, "notes": ["The bands, and so the gap, were made self-consistent with spin–orbit coupling, with no atom moved.", "Coordinates of k are in the reciprocal axes of the conventional cell.", "The remaining notes are on the crystal's structure and ground state.", "The gap in r²SCAN is typically 20 to 30% too narrow, by our tests."], "values": {"r²SCAN_gap_without_the_coupling_eV": 4.61, "r²SCAN_gap_with_the_coupling_eV": 4.6, "valence_top_at": "near k = (0.89, 0, 0)", "conduction_bottom_at": "Γ", "valence_spin_splitting_meV": 16, "conduction_spin_splitting_meV": 0, "conduction_spin_splitting_coefficient_α_eV_Å": "under 0.05"}, "structure": {"cell": {"a": 7.11, "b": 21.394, "c": 7.393}, "sites": [["Na", "16b", 0.0178, 0.1726, 0], ["Zn", "8a", 0, 0, 0.0242], ["Si", "16b", 0.0357, 0.1668, 0.548], ["O", "16b", 0.0275, 0.2677, 0.1326], ["O", "16b", 0.0473, 0.4216, 0.6524], ["O", "16b", 0.0963, 0.1184, 0.7143]], "relaxed_in": "r²SCAN", "starting_structure": "a measured one from the Crystallography Open Database"}, "ground_state": {"method": "r²SCAN", "program": "dft", "energy_above_hull_meV_per_atom": 0, "magnetic_order": "none"}, "notes_on_the_results": {"notes": ["Without the coupling, neither edge is a threefold level that lies clear of the other bands, so no split-off energy is given.", "Spins at the valence edge: the band's two branches lie 16 meV apart. The edge lies 0.098 Å⁻¹ from the zone-boundary point k = (1, 0, 0), where time reversal makes them meet, and 15 meV higher than the band there. The mean of the two branches is higher at the edge too, and without the coupling the edge already lies 0.10 Å⁻¹ from that point. So it has been moved by something besides the splitting, and no linear coefficient describes it. Close to that point the band's branches part by 2αk, with α of 0.26 eV Å along [1 0 0] and next to nothing across it, which doesn't count as the edge's.", "Spins at the conduction edge: the band's two branches lie within 1 meV of each other. Near Γ they have no splitting that is linear in k, or one with a coefficient under 0.05 eV Å."]}, "run_times": {"this_property": ["r²SCAN+SOC single point with band energies (22 atoms, 48 k-points, with a search for the band edges over many further k-points): 39 s on 16 vCPUs (AMD EPYC)."]}}